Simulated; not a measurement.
{"formula": "Mg2As2O7", "space_group": "C2/m", "property": "lattice thermal conductivity", "of": {"temperature_K": 300}, "method": {"name": "harmonic phonons by finite displacements in r²SCAN", "program": "Our DFT code for the forces and phonopy 4.13 for the interpolation, with our own scripts for the force constants and sums", "known_error": "In our tests of r²SCAN, 11 of 136 crystals with a measured structure had an imaginary mode, and in 7 crystals whose lowest mode was at 20i to 73i cm⁻¹, VASP's lay within 9 cm⁻¹ of it."}, "notes": ["The remaining notes are on the crystal's structure and ground state.", "The gap in r²SCAN is typically 20 to 30% too narrow, by our tests."], "caution": "Some of these results are doubtful; see the notes after them.", "values": {"conductivity_W_per_m_K": null}, "structure": {"cell": {"a": 6.564, "b": 8.528, "c": 4.773, "beta": 103.41}, "sites": [["Mg", "4g", 0, 0.3109, 0], ["As", "4i", 0.2344, 0, 0.4014], ["O", "2c", 0, 0, 0.5], ["O", "4i", 0.4025, 0, 0.7255], ["O", "8j", 0.2338, 0.1639, 0.2093]], "relaxed_in": "r²SCAN", "starting_structure": "a measured one from the Crystallography Open Database"}, "ground_state": {"method": "r²SCAN", "program": "our DFT code", "energy_above_hull_meV_per_atom": 0, "magnetic_order": "none"}, "notes_on_the_results": {"notes": ["No conductivity was calculated, since the Boltzmann equation needs every phonon to be real.", "There are imaginary modes at 9 of the 9 wavevectors that were calculated. The lowest calculated mode is 83i cm⁻¹ at Γ. It has 95% of its kinetic energy on O, and moves the atoms mostly along b. O moves furthest. So the crystal would distort at 0 K, unless zero-point motion prevents it. Heat can make such a structure stable, which harmonic phonons can't show."]}, "run_times": {"this_property": ["Our DFT code, r²SCAN single point, 23 runs (11 atoms, 128 k-points): 14 to 18 s each on 4 vCPUs (AMD EPYC), summing to 6.2 min.", "Our DFT code, r²SCAN single point, 104 runs: from 7 s (22 atoms, 64 k-points) to 28 s (44 atoms, 32 k-points) on 16 vCPUs (AMD EPYC), summing to 24 min.", "Our DFT code, r²SCAN DFPT permittivity and Born charges with their ground state (11 atoms, 80 k-points, further k-points of its own for the field's response): 31 s on 4 vCPUs (Intel Xeon Platinum 8488C).", "phonopy, phonon spectrum and thermal properties from given force constants (11 atoms): 10 s on 4 vCPUs (Intel Xeon).", "phonopy, phonon density of states from given force constants (11 atoms): 4 s on 4 vCPUs (Intel Xeon).", "Together these used 6.9 vCPU-hours."]}}